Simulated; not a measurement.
{"formula": "Li4MnAlO6", "space_group": "C2", "property": "electric field gradients and quadrupole couplings", "method": {"name": "r²SCAN+U (U = 1.7 eV on Mn)", "program": "dft", "known_error": "In our tests on 74 crystals, none a known magnet or with a U, 83 quadrupole couplings lay typically 10% from the measured ones, but small ones can be far off, and in four salts with nearly degenerate d orbitals Fe's Mössbauer splittings were mostly 1.6 to 3 times too large."}, "notes": ["The gradients are for atoms at rest. Vzz is the tensor's principal value of largest size. A coupling is the size of eQVzz/h, for the isotope's tabulated quadrupole moment Q (Stone, IAEA, INDC(NDS)-0833, 2021). A site's number counts its element's sites in the structure's order.", "The gradients are those of the magnetic state, whose order, uneven filling of the orbitals or slight distortion can give a site a gradient or an asymmetry that the structure's symmetry forbids. Where it makes a site's atoms differ, the largest is given. An NQR line leaves out the hyperfine field of that order, which would split it.", "The remaining notes are on the crystal's structure and ground state.", "r²SCAN+U can choose the wrong magnetic order, or give one to a crystal that really has none."], "caution": "Some of these results are doubtful; see the notes after them.", "structure": {"cell": {"a": 4.881, "b": 8.502, "c": 4.986, "beta": 109.58}, "sites": [["Li", "2a", 0, 0, 0], ["Li", "2a", 0, 0.3149, 0], ["Li", "2a", 0, 0.6607, 0], ["Li", "2b", 0, 0.1554, 0.5], ["Mn", "2b", 0, 0.8251, 0.5], ["Al", "2b", 0, 0.4929, 0.5], ["O", "4c", 0.2182, 0.6575, 0.7275], ["O", "4c", 0.2462, 0.4777, 0.2761], ["O", "4c", 0.2461, 0.8358, 0.2781]], "relaxed_in": "r²SCAN+U (U = 1.7 eV on Mn)", "starting_structure": "a calculated one from the Open Quantum Materials Database"}, "values": {"sites": {"Li1": {"Vzz_1e21_V_per_m2": 0.01}, "Li2": {"Vzz_1e21_V_per_m2": 0.1, "asymmetry": 0.02, "isotope": "7Li", "quadrupole_coupling_size_MHz": 0.1, "highest_NQR_line_MHz": 0.05}, "Li3": {"Vzz_1e21_V_per_m2": -0.13, "asymmetry": 0.16, "isotope": "7Li", "quadrupole_coupling_size_MHz": 0.122, "highest_NQR_line_MHz": 0.061}, "Li4": {"Vzz_1e21_V_per_m2": -0.02}, "Mn": {"Vzz_1e21_V_per_m2": 0.83, "asymmetry": 0.08, "isotope": "55Mn", "quadrupole_coupling_size_MHz": 6.59, "highest_NQR_line_MHz": 1.98}, "Al": {"Vzz_1e21_V_per_m2": 0.25, "asymmetry": 0.52, "Vzz_axis": "at 52° to its shortest bond (to O)", "isotope": "27Al", "quadrupole_coupling_size_MHz": 0.883, "highest_NQR_line_MHz": 0.253}, "O1": {"Vzz_1e21_V_per_m2": 6.69, "asymmetry": 0.19, "isotope": "17O", "quadrupole_coupling_size_MHz": 4.14, "highest_NQR_line_MHz": 1.23}, "O2": {"Vzz_1e21_V_per_m2": 6.48, "asymmetry": 0.11, "isotope": "17O", "quadrupole_coupling_size_MHz": 4.01, "highest_NQR_line_MHz": 1.2}, "O3": {"Vzz_1e21_V_per_m2": 4.58, "asymmetry": 1.0, "isotope": "17O", "quadrupole_coupling_size_MHz": 2.84, "highest_NQR_line_MHz": 0.75}}}, "ground_state": {"method": "r²SCAN+U", "program": "dft", "energy_above_hull_meV_per_atom": 60, "magnetic_order": "ferromagnetic"}, "notes_on_the_results": {"notes": ["By Löwdin's projections, Al's p orbital along the axis of Vzz holds 0.46 electrons, and the two across it 0.47 each on average. These counts move charge from anions to cations, so they compare only between sites with like neighbours, and to about 0.03 electron. In our tests an imbalance of under 0.2 electron followed the gradient poorly.", "At Li1, Li2, Li3, Li4, Mn, O1, O2 and O3, a coarser mesh of k-points may change the gradient by up to a quarter, or by 0.04 × 10²¹ V/m² where it is small.", "At Li1 the asymmetry comes out as 0.10, and 7Li's coupling and highest NQR line as 0.013 and 0.006 MHz. Only Vzz is given as a value, and it shows only that the gradient is near zero, since in a metal so small a one may be mostly the k-mesh's noise.", "At Li4 the asymmetry comes out as 0.16, and 7Li's coupling and highest NQR line as 0.02 and 0.01 MHz. Only Vzz is given as a value, and it shows only that the gradient is near zero, since in a metal so small a one may be mostly the k-mesh's noise.", "Where the asymmetry is near 1, Vzz's sign and axis say little.", "The remaining notes are on the crystal's structure and ground state.", "The electrons with a U may settle in several states, and this is the lowest that a search found in this cell.", "The ground state's Fermi level lies about 0.4 eV below a gap of about 2.7 eV, with 1 hole between them for every 12 atoms.", "The crystal comes out as a metal with its U, which suits insulators: a U favours moments, and an order of charges or orbitals that would open a gap can be missed."]}, "run_times": {"this_property": ["r²SCAN+U single point with electric field gradients, 2 runs (12 atoms, spin-polarised): 59 s (10×10×10 k-mesh) and 3.0 min (13×13×13 k-mesh) on 16 vCPUs (Intel Xeon).", "r²SCAN+U single point (12 atoms, 960 k-points, spin-polarised): 84 s on 16 vCPUs (Intel Xeon).", "Together these used 86 vCPU-minutes."]}}